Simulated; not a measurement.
{"material": "amorphous Y₇₀Al₁₁Zr₁₀Hf₉ oxynitride with 12% N", "nominal_atomic_percent": {"Al": 4.39, "Hf": 3.59, "N": 7.21, "O": 52.87, "Y": 27.95, "Zr": 3.99}, "how_its_cells_were_made": "The learned potential PET-MAD-S 1.6 cooled 6 melts of about 98 atoms (starting temperature 3400 to 4200 K) at 75 to 260 K/ps, with its pressure corrected to DFT's, to 45% of their starting temperature, and then to 300 K in a few ps. VASP, in r²SCAN+rVV10 without spin, then relaxed each glass's atoms and volume at 0 K. Springs kept the hot anions from pairing. So fast a quench leaves more disorder than a real glass has, and the composition may really crystallise or unmix.", "cell": "Number 4 of 6. One cell's values scatter about the glass's.", "atoms_in_the_cell": {"Al": 4, "Hf": 3, "N": 7, "O": 50, "Y": 27, "Zr": 4}, "structure": {"method": "A learned potential's quench, last relaxed in r²SCAN+rVV10 by our DFT code.", "cubic_cell_side_angstrom": 10.931, "positions_angstrom": {"Al": [[4.39, 1.51, 3.23], [9.88, 0.71, 6.16], [4.12, 4.35, 3.41], [3.39, 7.09, 3.22]], "Hf": [[1.29, 7.68, 8.87], [0.99, 5.23, 4.01], [0.82, 10.7, 0.11]], "N": [[2.24, 6.82, 4.69], [5.51, 9.7, 10.22], [2.01, 1.67, 6.86], [10.08, 9.61, 10.45], [3.98, 0.71, 8.66], [5.1, 0.09, 2.28], [2.64, 7.63, 1.62]], "O": [[7.73, 6.58, 6.83], [2.86, 6.66, 9.6], [10.06, 5.44, 4.9], [0.25, 6.71, 10.39], [2.23, 8.97, 7.4], [8.37, 10.86, 6.51], [10.59, 0.2, 4.63], [4.37, 4.33, 5.19], [6.28, 1.79, 7.21], [7.74, 9.02, 8.56], [7.56, 10.14, 4.02], [1.51, 4.1, 5.66], [7.87, 6.7, 10.6], [0.67, 9.89, 2.1], [0.72, 1.13, 9.51], [7.44, 3.7, 5.6], [2.36, 10.11, 4.87], [8.08, 0.34, 0.91], [0.02, 10.69, 7.21], [7.73, 5.18, 3.15], [6.14, 8.04, 1.43], [8.55, 1.01, 8.9], [5.61, 2.03, 10.64], [2.01, 9.29, 10.08], [2.64, 1.53, 3.19], [4.81, 5.93, 3.05], [4.77, 1.38, 4.91], [5.05, 3.06, 2.65], [4.91, 6.91, 6.78], [10.47, 8.2, 7.83], [6.9, 7.6, 4.29], [8.16, 3.53, 0.44], [9.69, 8.12, 5.23], [2.99, 3.66, 0.16], [0.23, 3.28, 3.37], [9.0, 8.58, 2.03], [6.42, 4.5, 8.45], [5.17, 5.9, 10.61], [2.49, 4.56, 2.7], [4.3, 8.6, 3.75], [1.09, 5.99, 7.64], [9.97, 2.45, 6.21], [0.23, 3.85, 0.09], [8.12, 1.76, 3.39], [10.85, 6.16, 2.39], [5.78, 9.92, 6.35], [3.24, 3.97, 8.04], [9.69, 4.44, 8.42], [10.76, 1.21, 1.27], [2.61, 0.53, 0.77]], "Y": [[6.86, 1.05, 5.15], [9.51, 1.92, 10.64], [9.0, 6.96, 3.53], [2.76, 10.07, 2.76], [7.93, 3.14, 7.64], [3.05, 5.65, 6.56], [4.64, 3.87, 9.77], [9.9, 6.26, 6.91], [6.31, 5.6, 5.21], [1.56, 2.62, 1.51], [9.42, 10.8, 2.69], [3.96, 8.87, 5.95], [6.51, 5.89, 1.39], [0.16, 7.99, 1.25], [0.98, 3.49, 7.78], [6.3, 10.85, 8.31], [7.68, 8.77, 5.99], [1.23, 1.87, 4.81], [6.84, 2.01, 1.54], [9.04, 3.58, 4.11], [7.73, 9.05, 0.08], [9.53, 5.17, 10.5], [1.98, 5.51, 0.45], [4.09, 7.97, 10.86], [4.17, 2.35, 6.79], [0.65, 9.11, 5.69], [6.48, 6.61, 8.65]], "Zr": [[9.52, 10.01, 8.58], [4.42, 0.43, 10.7], [6.07, 9.25, 3.02], [2.07, 0.19, 8.14]]}}, "density": {"method": "The volume that VASP's r²SCAN+rVV10 gave after the learned potential's quench.", "known_error": "It was 4% from the measured density (root mean square) in 45 oxide glasses and dense films.", "g_per_cm3": 5.48}, "thermal_conductivity": {"method": "Calculated by the harmonic theory of Allen and Feldman, in r²SCAN+rVV10 without spin, by our plane-wave PAW DFT code. That relaxed the cell's atoms again at its volume, to 0.003 eV/Å, and found its force constants by perturbation theory, at 500 eV and Γ. They were interpolated to 4×4×4 wavevectors, with the long-ranged forces of the Born charges. A mode's diffusivity sums its couplings to the others by the heat flux, and we gave that sum's delta function a Gaussian's standard deviation of 1.1 meV, which is four spacings of the lower half of the modes. The modes have Bose–Einstein statistics, and the structure is frozen at every temperature. Anharmonicity, the long free paths of sound waves, any electrons' heat and a film's interfaces are left out.", "known_error": "It usually reads low, and it failed its check on films. For about 55 bulk oxide glasses at room temperature, it gave a median 0.8 of the measured value, and 0.65 to 1.1 for eight in ten. About a quarter of those were measured as diffusivities, which we multiplied by our own heat capacities. For 19 oxide and nitride films the median was 0.8 too, but that range was 0.5 to 1.6, and it predicted the changes between one laboratory's films no better than assuming none. In–Zn and In–Ga–Zn oxides read 0.45 to 0.75, and no oxide of Hf or Zr could be checked. Other temperatures are nearly unchecked, and the cold values can be much lower still, as Si₃N₄'s was at 100 K.", "at_300_k_w_per_m_k": 0.903, "along_x_y_and_z_at_300_k_w_per_m_k": [0.903, 0.928, 0.878], "by_temperature_w_per_m_k": {"100 K": 0.47, "150 K": 0.646, "200 K": 0.766, "250 K": 0.847, "300 K": 0.903, "400 K": 0.969, "500 K": 1.0, "600 K": 1.03}}, "dielectric_response": {"method": "Perturbation theory in r²SCAN+rVV10 by our DFT code, on a shifted 2×2×2 mesh, with the ions' part from the harmonic modes at Γ. One soft mode can dominate that part in a cell.", "known_error": "These weren't themselves checked against measurements. In 356 oxide cells both constants were a median 2% above those of a method in VASP, whose static constant erred by about 25% against measured oxides. That one was 1.6 to 1.8 times too high for five of nine films with much La or Zr, and only 0.4 to 0.6 of the four highest measured constants, those of Nb₂O₅, SrTa₂O₆, LaLuO₃ and a bismuth borate.", "electronic_dielectric_constant": 4.33, "static_dielectric_constant": 21.0, "mean_born_charges_e": {"Al": 2.66, "Hf": 4.82, "N": -2.94, "O": -2.48, "Y": 3.77, "Zr": 4.41}}, "notes_on_the_results": {"remarks": ["1 of the 6 melts showed Bragg peaks at first, and ended amorphous only when cooled again, faster."]}, "run_times": ["r²SCAN+rVV10 relaxation, perturbation theory with a field and Allen–Feldman sums in our DFT code (95 atoms): 488 s on 16 vCPUs (AMD EPYC)."]}